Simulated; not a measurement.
{"formula": "CuGa2O(SeO3)3", "space_group": "Pmna", "property": "Bader charges", "method": {"name": "r²SCAN+U (U = 3 eV on Cu), with Bader's analysis of the density", "program": "our DFT code", "known_error": "In our tests on over 100 crystals, our DFT code's and VASP's mean charges of an element differed by 0.01 e in the median, and by about 0.3 e at most, in perchlorates, where our DFT code's match a calculation with all the electrons."}, "notes": ["Sites are numbered by element in the order of the structure's list, and are given only where an element's atoms differ by 0.05 e or more.", "A Bader charge is not an oxidation state: in a salt it's usually smaller, and in an alloy it also counts how the atoms share the space.", "Our own script averages the atoms' charges, and gives any maximum of the density on a bond between two like atoms of a non-metal or metalloid to those atoms.", "The remaining notes are on the crystal's structure and ground state.", "In our tests on ten oxides and oxychlorides of divalent Cu, the gap in r²SCAN with a U missed measured ones by 0.4 eV on average, and was from 1.0 too narrow to 0.4 too wide.", "r²SCAN+U can choose the wrong magnetic order, or give one to a crystal that really has none."], "caution": "The crystal's structure or ground state is in some doubt; see the notes after the results.", "values": {"mean_charges_e": {"Cu": 1.29, "Ga": 2.04, "Se": 2.11, "O": -1.17}, "charges_of_unlike_sites_e": {"O1": -1.12, "O2": -1.17, "O3": -1.29, "O4": -1.18, "O5": -1.18, "O6": -1.17, "O7": -1.13}, "mean_basin_volumes_Å3": {"Cu": 9.7, "Ga": 7.4, "Se": 15.3, "O": 14.0}}, "structure": {"cell": {"a": 6.598, "b": 9.749, "c": 13.109}, "sites": [["Cu", "4g", 0.25, 0.1677, 0.25], ["Ga", "4g", 0.25, 0.7215, 0.25], ["Ga", "4h", 0, 0.4935, 0.624], ["Se", "4h", 0, 0.0513, 0.8793], ["Se", "4h", 0, 0.1955, 0.4687], ["Se", "4h", 0, 0.4233, 0.1324], ["O", "4h", 0, 0.0482, 0.2294], ["O", "4h", 0, 0.3685, 0.2585], ["O", "4h", 0, 0.3337, 0.7034], ["O", "4h", 0, 0.3757, 0.4846], ["O", "8i", 0.1979, 0.4639, 0.8682], ["O", "8i", 0.2014, 0.1558, 0.8589], ["O", "8i", 0.2076, 0.1777, 0.394]], "relaxed_in": "r²SCAN+U (U = 3 eV on Cu)", "starting_structure": "a measured one from the Crystallography Open Database"}, "ground_state": {"method": "r²SCAN+U", "program": "our DFT code", "energy_above_hull_meV_per_atom": 10, "magnetic_order": "antiferromagnetic", "kind_of_order_is_decided_in_this_method": false}, "notes_on_the_results": {"notes": ["The remaining notes are on the crystal's structure and ground state.", "The crystal's relaxation moved far from the starting structure.", "The magnetic order is undecided, since the lowest states are too close to rank with confidence.", "The gap depends on the order: in r²SCAN+U and on the same k-points, another state, with a net moment of 1.0 μB per formula unit, has a gap that is 0.06 eV narrower."]}, "run_times": {"this_property": ["Our DFT code, r²SCAN+U single point with Bader charges (64 atoms, 48 k-points, spin-polarised): 6.0 min on 16 vCPUs (AMD EPYC)."]}}